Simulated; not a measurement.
{"formula": "NbV3Sn2C2", "space_group": "P3m1", "property": "orbital make-up of the electronic states", "method": {"name": "r²SCAN, with Löwdin's projections of the states", "program": "our DFT code", "known_error": "In our tests on 61 crystals, our DFT code and VASP agreed within 0.05 eV on a centre and 1 point on a share nine times in ten, but another choice of orbitals often changes a share by 10 to 60% of itself, and typically moves a centre by 0.1 eV, or by 0.3 for an early metal's d and 0.7 for a metal's p."}, "notes": ["Our DFT code projects the states on free atoms' orbitals, made orthogonal by Löwdin's method, and our own script averages over energy, so counts and shares are approximate.", "A shell's centre is the mean energy of the middle 80% of its filled states, over all its element's atoms, and its marks are the means around their 10% and 90% points. Its count includes its share of the bonds, so a formally empty shell has one too.", "Energies are from the Fermi level, and states are counted down to −17 eV. A shell may have gaps between its marks, so its centre is a mean and needn't be a level. Weight in a distant band can pull a mark far out, and the centre too.", "Densities of states are of both spins, and are converged to about 5%, except beside narrow peaks and in dips. Those at the Fermi level are averaged over about 0.1 eV, so beside a steep edge they take in its tail.", "The rest of the states lies in shells that aren't named, such as most elements' outer s, or in no orbital, as between the atoms. Most metals' empty p shells aren't projected on, so their neighbours' counts and shares take in part of that weight.", "These states are calculated without spin–orbit coupling, which would split Sn 5p.", "The remaining notes are on the crystal's structure and ground state.", "r²SCAN puts grey tin, the reference for Sn, about 0.1 eV per atom too far below white tin, the metal (against the real difference in Mehl et al., arXiv:2010.07168). So a metal's formation energy can be about 0.1 eV too high for each Sn atom, as our fit to measured intermetallics also finds, with a wide scatter. That changes its energy above the hull only where elemental Sn is a competing phase."], "caution": "The crystal's structure or ground state is in some doubt; see the notes after the results.", "values": {"filled_shells": {"Nb 4d": {"electrons_per_atom": 4.2, "centre_eV": -3.3, "lower_mark_eV": null, "upper_mark_eV": -0.6}, "V 3d": {"electrons_per_atom": 3.9, "centre_eV": -2.55, "lower_mark_eV": -6.2, "upper_mark_eV": -0.4}, "Sn 5s": {"electrons_per_atom": 1.4, "centre_eV": -7.95, "lower_mark_eV": -10.9, "upper_mark_eV": -3.4}, "Sn 5p": {"electrons_per_atom": 2.8, "centre_eV": -3.89, "lower_mark_eV": null, "upper_mark_eV": -1.4}, "C 2p": {"electrons_per_atom": 3.3, "centre_eV": -4.56, "lower_mark_eV": -5.9, "upper_mark_eV": -3.1}}, "states_at_the_fermi_level_per_eV_per_atom": 0.54, "mean_states_per_eV_per_atom_in_ranges_from_the_fermi_level": {"−1.5 to 0 eV": 0.48, "−0.3 to 0 eV": 0.51, "0 to 0.3 eV": 0.63, "0 to 1.5 eV": 0.83}, "shares_at_the_fermi_level_percent": {"V 3d": 69, "Nb 4d": 13, "Sn 5p": 9, "C 2p": 4, "Sn 5s": 2, "the rest": 3}, "states_at_the_fermi_level_per_eV_per_atom_of_its_element": {"Nb 4d": 0.55, "V 3d": 1.0, "Sn 5s": 0.04, "Sn 5p": 0.19, "C 2p": 0.091}}, "structure": {"cell": {"a": 3.145, "c": 13.162}, "sites": [["Nb", "1a", 0, 0, 0], ["V", "1a", 0, 0, 0.3496], ["V", "1b", "1/3", "2/3", 0.4955], ["V", "1b", "1/3", "2/3", 0.8343], ["Sn", "1a", 0, 0, 0.6658], ["Sn", "1b", "1/3", "2/3", 0.1804], ["C", "1c", "2/3", "1/3", 0.4226], ["C", "1c", "2/3", "1/3", 0.9064]], "relaxed_in": "r²SCAN", "starting_structure": "a calculated one from the Open Quantum Materials Database"}, "ground_state": {"method": "r²SCAN", "program": "our DFT code", "energy_above_hull_meV_per_atom": 42, "magnetic_order": "antiferromagnetic", "kind_of_order_is_decided_in_this_method": false}, "notes_on_the_results": {"notes": ["Part of Nb 4d lies far down, among the s bands, which pull its lower mark down to −8.1 eV, so that isn't given as a value.", "Part of Sn 5p lies far down, among the s bands, which pull its lower mark down to −8.7 eV, so that isn't given as a value.", "Within 1.5 eV of the Fermi level the density of states, per eV and atom and averaged over about 0.1 eV, is highest (1.02) at +0.55 eV. Within 1.5 eV of the Fermi level it is lowest (0.27) at −1.35 eV.", "The remaining notes are on the crystal's structure and ground state.", "The magnetic order is undecided, since the lowest states are too close to rank with confidence. Only some starts reach its moments, and DFT often gives such a metal moments that the real one lacks, so this one's may not be real."]}, "run_times": {"this_property": ["Our DFT code, r²SCAN single point with density of states (16 atoms, 507 k-points, 1,728-point k-mesh for the density of states, spin-polarised): 95 s on 16 vCPUs (AMD EPYC)."]}}